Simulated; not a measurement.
{"formula": "SrIn2TiF8", "space_group": "P2/m", "property": "band gap under pressure", "method": {"name": "r²SCAN+U+rVV10 (U = 1.4 eV on Ti), from cells of slightly less and more volume with the shape and atoms relaxed, at 0 K", "program": "dft", "known_error": "In our tests of r²SCAN on nine mostly stiff crystals without moments, the gap's dE/d ln V was on average 1.0 eV from the measured one and its dE/dP 7 meV per GPa, though a soft crystal's error per GPa can be many times that."}, "notes": ["The remaining notes are on the crystal's structure and ground state.", "In our tests on five chlorides and bromides, the gap in r²SCAN with a U was up to 1.5 eV too narrow. We have tested no fluoride, whose gap may be several eV too narrow."], "caution": "Some of these results are doubtful; see the notes after them.", "structure": {"cell": {"a": 4.404, "b": 7.228, "c": 6.356, "beta": 94.03}, "sites": [["Sr", "1a", 0, 0, 0], ["In", "2l", 0.5, 0.2577, 0.5], ["Ti", "1b", 0, 0.5, 0], ["F", "2m", 0.4625, 0, 0.2362], ["F", "2n", 0.358, 0.5, 0.1664], ["F", "4o", 0.119, 0.3024, 0.8245]], "relaxed_in": "r²SCAN+U+rVV10 (U = 1.4 eV on Ti)", "starting_structure": "a calculated one from the Alexandria database"}, "values": {"gap_slope_with_pressure_meV_per_GPa": -127, "gap_slope_with_log_volume_eV": 3.56, "least_direct_gap_slope_with_log_volume_eV": 2.58, "hydrostatic_bulk_modulus_GPa": 28.1}, "ground_state": {"method": "r²SCAN+U+rVV10", "program": "dft", "energy_above_hull_meV_per_atom": 143, "band_gap_eV": 1.35, "magnetic_order": "none"}, "notes_on_the_results": {"notes": ["With 2% less and more volume (steps of 0.02 in ln V), and the shape and atoms relaxed, the pressure changes by +0.62 and −0.51 GPa, which is a bulk modulus of 28.1 GPa. Each 1% of volume changes a by 0.72%, b by −0.02% and c by 0.28%, and the angles too.", "The r²SCAN+U+rVV10 gap changes by −74 meV when squeezed and by +68 meV when stretched, so dE/d ln V is 3.56 eV and dE/dP is −126.8 meV per GPa.", "The least direct gap changes by −53 meV when squeezed and by +50 meV when stretched, so its dE/d ln V is 2.58 eV and its dE/dP is −91.8 meV per GPa.", "A small strain leads to a lower energy, so the structure may be unstable, and these results are for it with its symmetry kept.", "The remaining notes are on the crystal's structure and ground state.", "The crystal's strongest bonds, judged by their lengths, formed layers before its relaxation, and now form a three-dimensional network."]}, "run_times": {"this_property": ["r²SCAN+U+rVV10 relaxation in a fixed cell, 9 runs (12 atoms, 200 k-points): from 14 s (1 step) to 39 s (4 steps) on 16 vCPUs (Intel Xeon), summing to 3.5 min.", "r²SCAN+U+rVV10 single point with band energies, 3 runs (12 atoms, 200 k-points): from 13 s (bands at 70 k-points) to 19 s (bands at 76 k-points) on 16 vCPUs (Intel Xeon), summing to 48 s.", "Together these used 69 vCPU-minutes."]}}